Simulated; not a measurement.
{"formula": "ScSe", "space_group": "Cmcm", "property": "orbital make-up of the electronic states", "method": {"name": "r²SCAN+rVV10, with Löwdin's projections of the states", "program": "our DFT code", "known_error": "In our tests on 61 crystals, our DFT code and VASP agreed within 0.05 eV on a centre and 1 point on a share nine times in ten, but another choice of orbitals often changes a share by 10 to 60% of itself, and typically moves a centre by 0.1 eV, or by 0.3 for an early metal's d and 0.7 for a metal's p."}, "notes": ["Our DFT code projects the states on free atoms' orbitals, made orthogonal by Löwdin's method, and our own script averages over energy, so counts and shares are approximate.", "A shell's centre is the mean energy of the middle 80% of its filled states, over all its element's atoms, and its marks are the means around their 10% and 90% points. Its count includes its share of the bonds, so a formally empty shell has one too.", "Energies are from the Fermi level, and states are counted down to −17 eV. A shell may have gaps between its marks, so its centre is a mean and needn't be a level. Weight in a distant band can pull a mark far out, and the centre too.", "Densities of states are of both spins, and are converged to about 5%, except beside narrow peaks and in dips. Those at the Fermi level are averaged over about 0.1 eV, so beside a steep edge they take in its tail.", "The rest of the states lies in shells that aren't named, such as most elements' outer s, or in no orbital, as between the atoms. Most metals' empty p shells aren't projected on, so their neighbours' counts and shares take in part of that weight.", "The d shell of Sc is wide enough to take in part of the neighbours' states, so its weight in the filled states and at the Fermi level can be too high.", "These states are calculated without spin–orbit coupling, which would split Se 4p."], "caution": "The crystal's structure or ground state is in some doubt; see the notes after the results.", "structure": {"cell": {"a": 3.702, "b": 13.07, "c": 3.707}, "sites": [["Sc", "4c", 0, 0.1692, 0.25], ["Se", "4c", 0, 0.3773, 0.25]], "relaxed_in": "r²SCAN+rVV10", "starting_structure": "a calculated one from the Alexandria database"}, "values": {"filled_shells": {"Sc 3d": {"electrons_per_atom": 2.0, "centre_eV": -2.66, "lower_mark_eV": null, "upper_mark_eV": -0.2}, "Se 4p": {"electrons_per_atom": 4.7, "centre_eV": -4.42, "lower_mark_eV": -5.8, "upper_mark_eV": -3.3}}, "states_at_the_fermi_level_per_eV_per_atom": 0.43, "mean_states_per_eV_per_atom_in_ranges_from_the_fermi_level": {"−1.5 to 0 eV": 0.33, "−0.3 to 0 eV": 0.65, "0 to 0.3 eV": 0.35, "0 to 1.5 eV": 0.7}, "shares_at_the_fermi_level_percent": {"Sc 3d": 81, "Se 4p": 8, "the rest": 11}, "states_at_the_fermi_level_per_eV_per_atom_of_its_element": {"Sc 3d": 0.7, "Se 4p": 0.068}}, "ground_state": {"method": "r²SCAN+rVV10", "program": "our DFT code", "energy_above_hull_meV_per_atom": 140, "magnetic_order": "none"}, "notes_on_the_results": {"notes": ["Part of Sc 3d lies far down, among the s bands, which pull its lower mark down to −8.1 eV, so that isn't given as a value.", "Within 1.5 eV of the Fermi level the density of states, per eV and atom and averaged over about 0.1 eV, is highest (1.29) at +1.45 eV. Unaveraged, it is under 0.002, as in a gap or a very light band, from about −2.62 to −1.37 eV.", "The remaining notes are on the crystal's structure and ground state.", "The crystal lies 140 meV per atom above another structure of this formula, one built by analogy with a form of ScTe, in space group P6_3/mmc.", "Another structure of this formula, a measured one (COD 1537916) in space group Fm-3m, lies 107 meV per atom below the crystal."]}, "run_times": {"this_property": ["Our DFT code, r²SCAN+rVV10 single point with density of states (4 atoms, 10×10×10 k-mesh, 18×18×18 k-mesh for the density of states): 16 s on 16 vCPUs (Intel Xeon)."]}}